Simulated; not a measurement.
{"formula": "Pd3As2", "space_group": "Ibam", "property": "orbital make-up of the electronic states", "method": {"name": "r²SCAN, with Löwdin's projections of the states", "program": "our DFT code", "known_error": "In our tests on 61 crystals, our DFT code and VASP agreed within 0.05 eV on a centre and 1 point on a share nine times in ten, but another choice of orbitals often changes a share by 10 to 60% of itself, and typically moves a centre by 0.1 eV, or by 0.3 for an early metal's d and 0.7 for a metal's p."}, "notes": ["Our DFT code projects the states on free atoms' orbitals, made orthogonal by Löwdin's method, and our own script averages over energy, so counts and shares are approximate.", "A shell's centre is the mean energy of the middle 80% of its filled states, over all its element's atoms, and its marks are the means around their 10% and 90% points. Its count includes its share of the bonds, so a formally empty shell has one too.", "Energies are from the Fermi level, and states are counted down to −12 eV, or −17 for As 4s and As 4p. A shell may have gaps between its marks, so its centre is a mean and needn't be a level. Weight in a distant band can pull a mark far out, and the centre too.", "Densities of states are of both spins, and are converged to about 5%, except beside narrow peaks and in dips. Those at the Fermi level are averaged over about 0.1 eV, so beside a steep edge they take in its tail.", "The rest of the states lies in shells that aren't named, such as most elements' outer s, or in no orbital, as between the atoms. Most metals' empty p shells aren't projected on, so their neighbours' counts and shares take in part of that weight."], "structure": {"cell": {"a": 6.317, "b": 10.271, "c": 5.147}, "sites": [["Pd", "4a", 0, 0, 0.25], ["Pd", "8j", 0.1283, 0.3867, 0], ["As", "8j", 0.2432, 0.148, 0]], "relaxed_in": "r²SCAN", "starting_structure": "a calculated one from the Alexandria database"}, "values": {"filled_shells": {"Pd 4d": {"electrons_per_atom": 9.2, "centre_eV": -3.37, "lower_mark_eV": -5.5, "upper_mark_eV": -1.6}, "As 4s": {"electrons_per_atom": 1.7, "centre_eV": -11.25, "lower_mark_eV": -12.6, "upper_mark_eV": -3.3}, "As 4p": {"electrons_per_atom": 3.4, "centre_eV": -4.05, "lower_mark_eV": -6.2, "upper_mark_eV": -0.7}}, "states_at_the_fermi_level_per_eV_per_atom": 0.38, "mean_states_per_eV_per_atom_in_ranges_from_the_fermi_level": {"−1.5 to 0 eV": 0.55, "−0.3 to 0 eV": 0.38, "0 to 0.3 eV": 0.33, "0 to 1.5 eV": 0.41}, "shares_at_the_fermi_level_percent": {"As 4p": 49, "Pd 4d": 40, "As 4s": 4, "the rest": 8}, "states_at_the_fermi_level_per_eV_per_atom_of_its_element": {"Pd 4d": 0.25, "As 4s": 0.036, "As 4p": 0.47}}, "ground_state": {"method": "r²SCAN", "program": "our DFT code", "energy_above_hull_meV_per_atom": 17, "magnetic_order": "none"}, "notes_on_the_results": {"notes": ["Within 1.5 eV of the Fermi level the density of states, per eV and atom and averaged over about 0.1 eV, is highest (0.81) at −1.35 eV. Within 1.5 eV of the Fermi level it is lowest (0.28) at +0.35 eV."]}, "run_times": {"this_property": ["Our DFT code, r²SCAN single point with density of states (10 atoms, 8×8×8 k-mesh, 14×14×14 k-mesh for the density of states): 28 s on 16 vCPUs (AMD EPYC)."]}}